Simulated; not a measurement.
{"formula": "Ca2MnAlO5", "space_group": "Ima2", "property": "effective masses", "method": {"name": "HSE06 without spin–orbit coupling or phonons, as the bare bands' conductivity masses, averaged over each edge's carriers at 300 K", "program": "dft"}, "notes": ["HSE06 can hold up moments and open a false gap in a compound that is really a metal, as many with one d electron or a mixed valence are.", "The remaining notes are on the crystal's structure and ground state.", "r²SCAN+U can choose the wrong magnetic order, or give one to a crystal that really has none."], "caution": "Some of these results are doubtful; see the notes after them.", "values": {"electron_mass_mₑ": 0.42, "electron_mass_in_the_lightest_direction_mₑ": 0.24, "electron_mass_in_the_heaviest_direction_mₑ": "over 50", "electron_density_of_states_mass_mₑ": 0.85, "effective_density_of_conduction_states_at_300_K_per_cm3": 2e+19, "hole_mass_mₑ": 1.2, "hole_mass_in_the_lightest_direction_mₑ": 0.51, "hole_mass_in_the_heaviest_direction_mₑ": 3.4, "hole_density_of_states_mass_mₑ": 1.1, "effective_density_of_valence_states_at_300_K_per_cm3": 2.9e+19}, "structure": {"cell": {"a": 14.676, "b": 5.551, "c": 5.285}, "sites": [["Ca", "8c", 0.1108, 0.0294, 0], ["Mn", "4a", 0, 0, 0.4901], ["Al", "4b", 0.25, 0.5736, 0.0308], ["O", "4b", 0.25, 0.6445, 0.3639], ["O", "8c", 0.0135, 0.7464, 0.2417], ["O", "8c", 0.1478, 0.0709, 0.4605]], "relaxed_in": "r²SCAN+U (U = 1.7 eV on Mn)", "starting_structure": "a measured one from the Crystallography Open Database"}, "ground_state": {"method": "r²SCAN+U", "program": "dft", "energy_above_hull_meV_per_atom": 3, "magnetic_order": "ferromagnetic", "kind_of_order_is_decided_in_this_method": false}, "notes_on_the_results": {"notes": ["Electrons at 300 K, from the DFT code's levels in HSE06, without spin–orbit coupling, which isn't set up here for magnets. The sums are on a k-mesh of 7,680 points, which is filled where there are carriers. HSE06's levels were found at 88 distinct points, and give a gap of 0.41 eV. The electrons lie in one valley at Γ.", "Over all their valleys, the conductivity mass is 0.24 mₑ along b, 0.33 along c and over 1000 along a, with a harmonic mean of 0.42. The density-of-states mass is 0.85 mₑ, and so the complexity factor is 2.9, which is that mass over the conductivity mass's harmonic mean in all three directions, both unrounded, to the power 3/2. Among the calculated states within 0.1 eV of the edge, the next band of its spin lies at least 4.04 eV higher at the same wavevector.", "A mass over 50 mₑ is only rough.", "The electrons' edge is of the majority spin. The density-of-states mass is that of one band with both spins which would hold as many carriers. The masses are averaged over any magnetic domains, with the moments held in their order, which a real crystal may have lost at 300 K.", "The least direct gap is only 0.41 eV. Light masses often go nearly as that gap, and then share HSE06's error in it. Their mean at 300 K can be well above the mass at the edge itself.", "Holes at 300 K, from the DFT code's levels in HSE06, without spin–orbit coupling, which isn't set up here for magnets. The sums are on a k-mesh of 1,600 points, which is filled where there are carriers. HSE06's levels were found at 70 distinct points, and give a gap of 0.41 eV. The holes lie in one valley at Γ.", "Over all their valleys, the conductivity mass is 0.51 mₑ along a, 3.00 along b and 3.44 along c, with a harmonic mean of 1.16. The density-of-states mass is 1.11 mₑ, and so the complexity factor is 0.9, which is that mass over the conductivity mass's harmonic mean in all three directions, both unrounded, to the power 3/2. Among the calculated states within 0.1 eV of the edge, the next band of its spin lies at least 1.37 eV lower at the same wavevector.", "The holes' edge is of the majority spin. The density-of-states mass is that of one band with both spins which would hold as many carriers. The masses are averaged over any magnetic domains, with the moments held in their order, which a real crystal may have lost at 300 K.", "The remaining notes are on the crystal's structure and ground state.", "The crystal comes out as a metal with its U, which suits insulators: a U favours moments, and an order of charges or orbitals that would open a gap can be missed."], "on_the_method": {"known_error": "We have no test on magnets or on so narrow a gap, and in our tests on 15 crystals without moments and with gaps over 1 eV, HSE06's electron masses were typically 10% from the measured ones, while holes' are less sure."}}, "run_times": {"this_property": ["HSE06 single point with band energies, 29 runs (18 atoms, 75 k-points, spin-polarised): from 2.7 min (bands at 3 k-points) to 10 min (bands at 6 k-points) on 16 vCPUs, summing to 2.7 h.", "PBEsol+U single point, 2 runs (18 atoms, 15 k-points, spin-polarised): 13 to 14 s each on 4 vCPUs (Intel Xeon).", "PBEsol+U search for the lowest filling of the orbitals (18 atoms, 15 k-points, spin-polarised, light settings): 11 s on 4 vCPUs (Intel Xeon).", "Together these used 43 vCPU-hours."]}}